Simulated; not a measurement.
{"formula": "InSiTe", "space_group": "R-3m", "property": "point defect", "of": {"defect": "Sb on Te's site"}, "method": {"name": "HSE06 supercell at one k-point, with the atoms held where r²SCAN+rVV10 left them after a search in PBEsol, and corrected for its size", "program": "VASP 6.6.1, with our DFT code for the band gap and the permittivities, and pydefect 0.10.1 for the correction"}, "notes": ["Charges from +1 to −1 were calculated, in a supercell of 48 atoms whose images lie 10.9 Å apart. There, at one mean-value k-point, away from Γ, VASP relaxed eight defect structures with PBEsol, and then, with r²SCAN+rVV10, the best at each charge that the defect held. A relaxation stops, often at its first step in the second functional, once it is predicted to gain under 4 meV more in the first or 8 meV in the second, and that gain is counted. One that runs out of steps may have up to 50 meV left. The size correction (after Kumagai and Oba) uses a static permittivity of 9.0 to 12.2 by axis.", "Only the nearest neighbours are listed, so longer bonds may be left out.", "A shallow level's depth isn't the hybrid's own, since the model takes its mass and permittivity from the study in r²SCAN.", "The remaining notes are on the crystal's structure and ground state.", "Without spin–orbit coupling, a narrow gap in r²SCAN+rVV10 of a compound of Sb, Te, Hg or Tl can be too wide as well as too narrow.", "With spin–orbit coupling a gap in r²SCAN+rVV10 is usually too narrow, so it needn't be nearer the real one than the gap without."], "caution": "The crystal's structure or ground state is in some doubt; see the notes after the results.", "structure": {"cell": {"a": 4.104, "c": 36.788}, "sites": [["In", "6c", 0, 0, 0.2463], ["Si", "6c", 0, 0, 0.1761], ["Te", "6c", 0, 0, 0.3799]], "relaxed_in": "r²SCAN+rVV10", "starting_structure": "a guess, made by putting other elements into a structure that a learned potential had relaxed, and scaling its cell"}, "values": {"host_band_gap_eV": 0.9, "stable_charges": [0, -1], "transition_levels": [{"charges": "0/-1", "above_valence_band_eV": 0.03, "below_conduction_band_eV": 0.87, "kind": "shallow acceptor"}]}, "ground_state": {"method": "r²SCAN+rVV10", "program": "our DFT code", "energy_above_hull_meV_per_atom": 100, "magnetic_order": "none"}, "notes_on_the_results": {"notes": ["VASP then ran HSE06 on two of the defect's structures and on the perfect cell, with the atoms held. Those are the states that were stable in r²SCAN or might become so, and the hybrid hasn't tested any other charge. The valence-band top is the perfect cell's highest level, moved by r²SCAN's step from its k-point to the true top, and the gap of 0.9 eV is HSE06's by our DFT code. These values leave out spin–orbit coupling, which narrows the ground state's gap by 0.11 eV.", "As the Fermi level rises through the gap, the defect's charge goes from 0 to −1. (0/−1) is shallow: no deeper state of its hole was found, and a hydrogen-like model with a calculated band mass of 0.26 free-electron masses binds it by roughly 0.029 eV. No positive state was found to be stable in the gap.", "Counting from the valence-band top, the study from r²SCAN+rVV10's energies, in the same gap, has (0/−1) shallow, about 0.029 eV from the valence-band top by a hydrogen-like model.", "At a charge of −1, it has 3 In at 2.75 Å, where Te had 3 In at 2.80 Å.", "The remaining notes are on the crystal's structure and ground state.", "The crystal's relaxation moved far from the starting structure."], "on_the_method": {"known_error": "Only two deep acceptors' levels were checked, which were 0.06 and 0.13 eV deeper than measured."}}, "run_times": {"this_property": ["Our DFT code, r²SCAN single point, 2 runs (6 atoms): 5 s (256 k-points) and 7 s (64 k-points) on 4 vCPUs (AMD EPYC).", "Our DFT code, r²SCAN single point with band energies, 2 runs (6 atoms, 128 k-points): 5 s (bands at 3 k-points) and 8 s (bands at 89 k-points) on 4 vCPUs (AMD EPYC).", "Our DFT code, HSE06 single point with band energies (6 atoms, 100 k-points, bands at 1 k-point): 41 s on 16 vCPUs (AMD EPYC).", "Our DFT code, r²SCAN single point with band energies (6 atoms, 98 k-points, bands at 4 k-points): 6 s on 4 vCPUs (AMD EPYC).", "Our DFT code, r²SCAN DFPT Γ-point phonons, permittivity and Born charges with their ground state (6 atoms, 256 k-points, further k-points of its own for the field's response): 70 s on 16 vCPUs (AMD EPYC).", "pydefect, finite-size charge corrections, 9 runs: 2 to 4 s each on 4 vCPUs, summing to 26 s.", "Its runs, timed or not, include those on the perfect crystal, and the semilocal search for the defect's structures."]}}